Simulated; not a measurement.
{"formula": "CuNbSe2", "space_group": "P6_3mc", "property": "band gap", "method": {"name": "HSE06, without phonons or spin–orbit coupling, but for the values that name the coupling", "program": "dft", "known_error": "In our tests on nine compounds of Cu with an early transition metal, HSE06 was usually too wide, by 0.3 eV on average, and in two such oxides of Ag it was within 0.25."}, "notes": ["HSE06's band edges were sought on its k-mesh, at points where the ground state's bands lie at or near their edges, and where its own levels pointed to a narrower gap. So a place that symmetry doesn't fix is usually taken from those bands, and is only rough.", "The change that spin–orbit coupling makes to the gap is from HSE06 made self-consistent with it.", "Coordinates of k are in the reciprocal axes of the conventional cell.", "The remaining notes are on the crystal's structure and ground state.", "r²SCAN puts Cu's and Ag's filled d levels too high, so such a compound's gap is typically 0.6 to 1.1 eV too narrow, and can close."], "structure": {"cell": {"a": 3.554, "c": 13.795}, "sites": [["Cu", "2b", "1/3", "2/3", 0], ["Nb", "2b", "1/3", "2/3", 0.2149], ["Se", "2b", "1/3", "2/3", 0.5928], ["Se", "2b", "1/3", "2/3", 0.8323]], "relaxed_in": "r²SCAN", "starting_structure": "a calculated one from the Alexandria database"}, "values": {"band_gap_eV": 0.27, "gap_type": "indirect", "valence_top_at": "Γ", "conduction_bottom_at": "near k = (0.18, 0.18, 0)", "least_direct_gap_eV": 1.45, "least_direct_gap_at": "K", "band_gap_with_spin_orbit_eV": 0.26, "least_direct_gap_with_spin_orbit_eV": 1.42}, "ground_state": {"method": "r²SCAN", "program": "dft", "energy_above_hull_meV_per_atom": 65, "band_gap_eV": 0.0, "magnetic_order": "none"}, "run_times": {"this_property": ["HSE06 single point with band energies (8 atoms, 128 k-points, bands at 4 k-points): 35 s on 16 vCPUs (AMD EPYC).", "HSE06 single point (8 atoms, 128 k-points): 25 s on 16 vCPUs (AMD EPYC).", "r²SCAN+SOC single point with band energies (8 atoms, 300 k-points, with a search for the band edges over many further k-points): 12 s on 16 vCPUs (AMD EPYC).", "HSE06+SOC single point with band energies (8 atoms, 128 k-points, bands at 2 k-points): 3.0 min on 32 vCPUs (AMD EPYC).", "Together these used 1.9 vCPU-hours."]}}